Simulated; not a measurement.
{"formula": "C18H20MnN4O8", "space_group": "P-1", "property": "infrared spectrum", "method": {"name": "r²SCAN+rVV10, from the harmonic vibrations at Γ and the Born charges, with those charges from Berry phases, and with the electronic permittivity in HSE06", "program": "dft", "known_error": "In our tests of r²SCAN on 200 measured infrared and Raman lines of 41 crystals, half of the frequencies were within 1.6% and nine in ten within 7%, soft ones worst, but no intensity was compared with a measurement; none of those tests was on a magnet."}, "notes": ["In our tests HSE06's electronic permittivity was 5% below the measured one in MnO, and 7 to 25% below PBEsol+U's in four oxides.", "By symmetry, the optical modes are 75Ag, seen in Raman spectra alone; and 75Au, seen in infrared spectra alone.", "Only a few kinds of bond are examined in naming a mode's motion, so it may also stretch others.", "The lines are at their harmonic, transverse frequencies. Stability away from Γ wasn't calculated. Intensities are areas, averaged over directions and for a mole of the formula as it's written. A relative one has the largest as 100, and is null where symmetry forbids the line. Only the main shares of the kinetic energy are given.", "Harmonic stretches of bonds to H lie several per cent above the real ones.", "The remaining notes are on the crystal's structure and ground state.", "Without a U, the gap in r²SCAN+rVV10 of a compound with moments on an open d shell can be several times too narrow.", "r²SCAN+rVV10 can choose the wrong magnetic order, or give one to a crystal that really has none."], "caution": "Some of these results are doubtful; see the notes after them.", "structure": {"cell": {"a": 5.222, "b": 9.667, "c": 10.227, "alpha": 68.86, "beta": 75.5, "gamma": 80.28}, "sites": [["N", "2i", 0.2558, 0.7899, 0.0501], ["N", "2i", 0.2693, 0.688, 0.6907], ["H", "2i", 0.0507, 0.2663, 0.1595], ["H", "2i", 0.0948, 0.4008, 0.2322], ["H", "2i", 0.1928, 0.4109, 0.913], ["H", "2i", 0.1662, 0.5816, 0.5708], ["H", "2i", 0.2492, 0.0282, 0.1772], ["H", "2i", 0.2422, 0.0899, 0.4009], ["H", "2i", 0.2808, 0.5464, 0.9695], ["H", "2i", 0.439, 0.1237, 0.0326], ["H", "2i", 0.3859, 0.797, 0.8039], ["H", "2i", 0.5141, 0.6932, 0.3554], ["Mn", "1a", 0, 0, 0], ["C", "2i", 0.0423, 0.637, 0.8096], ["C", "2i", 0.1208, 0.5134, 0.9382], ["C", "2i", 0.1489, 0.1052, 0.67], ["C", "2i", 0.232, 0.6924, 0.1635], ["C", "2i", 0.3046, 0.6535, 0.5706], ["C", "2i", 0.3381, 0.19, 0.5385], ["C", "2i", 0.3682, 0.1631, 0.41], ["C", "2i", 0.4308, 0.7761, 0.7028], ["C", "2i", 0.499, 0.7146, 0.4538], ["O", "2i", 0.0541, 0.9326, 0.3469], ["O", "2i", 0.2242, 0.0757, 0.7864], ["O", "2i", 0.2073, 0.5936, 0.2771], ["O", "2i", 0.2569, 0.0953, 0.078]], "relaxed_in": "r²SCAN+rVV10", "starting_structure": "a measured one from the Crystallography Open Database"}, "values": {"infrared_active_lines": 75, "strongest_line_cm-1": 2209, "its_intensity_km_per_mol": 3544, "total_intensity_km_per_mol": 18601, "highest_polar_longitudinal_frequency_cm-1": 3423, "lines": [{"frequency_cm-1": 44, "symmetry": "Ag", "relative_intensity": null, "raman_active": true, "kinetic_energy": "O 70%, C 22%"}, {"frequency_cm-1": 48, "symmetry": "Au", "relative_intensity": 0, "raman_active": false, "kinetic_energy": "C 44%, O 21%, Mn 15%"}, {"frequency_cm-1": 54, "symmetry": "Au", "relative_intensity": 0, "raman_active": false, "kinetic_energy": "O 78%, C 15%"}, {"frequency_cm-1": 70, "symmetry": "Ag", "relative_intensity": null, "raman_active": true, "kinetic_energy": "C 50%, O 29%, N 15%"}, {"frequency_cm-1": 76, "symmetry": "Ag", "relative_intensity": null, "raman_active": true, "kinetic_energy": "O 54%, C 30%"}, {"frequency_cm-1": 78, "symmetry": "Au", "relative_intensity": 0, "raman_active": false, "kinetic_energy": "O 46%, C 24%, Mn 17%"}, {"frequency_cm-1": 78, "symmetry": "Ag", "relative_intensity": null, "raman_active": true, "kinetic_energy": "C 47%, O 37%"}, {"frequency_cm-1": 85, "symmetry": "Au", "relative_intensity": 0, "raman_active": false, "kinetic_energy": "C 41%, O 31%"}, {"frequency_cm-1": 99, "symmetry": "Au", "relative_intensity": 0, "raman_active": false, "kinetic_energy": "C 42%, O 36%"}, {"frequency_cm-1": 107, "symmetry": "Ag", "relative_intensity": null, "raman_active": true, "kinetic_energy": "O 50%, C 28%, N 17%"}, {"frequency_cm-1": 110, "symmetry": "Ag", "relative_intensity": null, "raman_active": true, "kinetic_energy": "O 46%, C 42%"}, {"frequency_cm-1": 120, "symmetry": "Au", "relative_intensity": 1, "raman_active": false, "kinetic_energy": "C 55%, O 22%"}, {"frequency_cm-1": 125, "symmetry": "Ag", "relative_intensity": null, "raman_active": true, "kinetic_energy": "N 34%, C 33%, O 27%"}, {"frequency_cm-1": 125, "symmetry": "Au", "relative_intensity": 2, "raman_active": false, "kinetic_energy": "O 46%, C 31%, N 19%"}, {"frequency_cm-1": 137, "symmetry": "Au", "relative_intensity": 1, "raman_active": false, "kinetic_energy": "C 53%, O 25%"}, {"frequency_cm-1": 139, "symmetry": "Au", "relative_intensity": 0, "raman_active": false, "kinetic_energy": "C 46%, O 36%, H 16%"}, {"frequency_cm-1": 140, "symmetry": "Ag", "relative_intensity": null, "raman_active": true, "kinetic_energy": "O 48%, C 33%"}, {"frequency_cm-1": 149, "symmetry": "Ag", "relative_intensity": null, "raman_active": true, "kinetic_energy": "O 58%, C 33%"}, {"frequency_cm-1": 160, "symmetry": "Au", "relative_intensity": 0, "raman_active": false, "kinetic_energy": "O 46%, C 24%"}, {"frequency_cm-1": 160, "symmetry": "Ag", "relative_intensity": null, "raman_active": true, "kinetic_energy": "O 45%, C 37%"}, {"frequency_cm-1": 170, "symmetry": "Au", "relative_intensity": 0, "raman_active": false, "kinetic_energy": "O 40%, Mn 23%"}, {"frequency_cm-1": 173, "symmetry": "Ag", "relative_intensity": null, "raman_active": true, "kinetic_energy": "C 42%, O 37%"}, {"frequency_cm-1": 181, "symmetry": "Au", "relative_intensity": 3, "raman_active": false, "kinetic_energy": "O 29%, C 27%, Mn 21%"}, {"frequency_cm-1": 187, "symmetry": "Ag", "relative_intensity": null, "raman_active": true, "kinetic_energy": "H 44%, C 40%"}, {"frequency_cm-1": 199, "symmetry": "Au", "relative_intensity": 2, "raman_active": false, "kinetic_energy": "Mn 43%, C 23%, O 20%"}, {"frequency_cm-1": 203, "symmetry": "Au", "relative_intensity": 3, "raman_active": false, "kinetic_energy": "O 53%, Mn 23%"}, {"frequency_cm-1": 206, "symmetry": "Ag", "relative_intensity": null, "raman_active": true, "kinetic_energy": "O 47%, N 29%, C 19%"}, {"frequency_cm-1": 216, "symmetry": "Ag", "relative_intensity": null, "raman_active": true, "kinetic_energy": "O 49%, C 29%, N 15%"}, {"frequency_cm-1": 220, "symmetry": "Au", "relative_intensity": 3, "raman_active": false, "kinetic_energy": "O 41%, C 18%, N 17%"}, {"frequency_cm-1": 225, "symmetry": "Ag", "relative_intensity": null, "raman_active": true, "kinetic_energy": "C 42%, O 33%, N 15%"}, {"frequency_cm-1": 241, "symmetry": "Au", "relative_intensity": 4, "raman_active": false, "kinetic_energy": "O 41%, C 39%"}, {"frequency_cm-1": 244, "symmetry": "Ag", "relative_intensity": null, "raman_active": true, "kinetic_energy": "O 38%, N 28%, C 26%"}, {"frequency_cm-1": 267, "symmetry": "Ag", "relative_intensity": null, "raman_active": true, "kinetic_energy": "O 51%, C 31%"}, {"frequency_cm-1": 275, "symmetry": "Au", "relative_intensity": 3, "raman_active": false, "kinetic_energy": "N 33%, C 24%, Mn 24%"}, {"frequency_cm-1": 282, "symmetry": "Au", "relative_intensity": 0, "raman_active": false, "kinetic_energy": "C 31%, N 30%, O 19%"}, {"frequency_cm-1": 327, "symmetry": "Ag", "relative_intensity": null, "raman_active": true, "kinetic_energy": "O 58%, C 16%, N 16%"}, {"frequency_cm-1": 344, "symmetry": "Au", "relative_intensity": 3, "raman_active": false, "kinetic_energy": "O 42%, C 34%"}, {"frequency_cm-1": 352, "symmetry": "Au", "relative_intensity": 1, "raman_active": false, "kinetic_energy": "O 51%, C 24%"}, {"frequency_cm-1": 373, "symmetry": "Ag", "relative_intensity": null, "raman_active": true, "kinetic_energy": "C 65%, H 17%"}, {"frequency_cm-1": 396, "symmetry": "Au", "relative_intensity": 0, "raman_active": false, "kinetic_energy": "C 53%, H 31%"}, {"frequency_cm-1": 405, "symmetry": "Ag", "relative_intensity": null, "raman_active": true, "kinetic_energy": "C 56%, H 28%"}, {"frequency_cm-1": 414, "symmetry": "Ag", "relative_intensity": null, "raman_active": true, "kinetic_energy": "C 42%, O 37%"}, {"frequency_cm-1": 416, "symmetry": "Ag", "relative_intensity": null, "raman_active": true, "kinetic_energy": "C 60%, H 24%"}, {"frequency_cm-1": 421, "symmetry": "Au", "relative_intensity": 0, "raman_active": false, "kinetic_energy": "C 69%, H 28%"}, {"frequency_cm-1": 439, "symmetry": "Au", "relative_intensity": 6, "raman_active": false, "kinetic_energy": "C 44%, O 32%"}, {"frequency_cm-1": 490, "symmetry": "Ag", "relative_intensity": null, "raman_active": true, "kinetic_energy": "C 46%, N 23%, O 16%"}, {"frequency_cm-1": 505, "symmetry": "Au", "relative_intensity": 2, "raman_active": false, "kinetic_energy": "C 53%, O 20%"}, {"frequency_cm-1": 576, "symmetry": "Ag", "relative_intensity": null, "raman_active": true, "kinetic_energy": "C 40%, O 32%"}, {"frequency_cm-1": 578, "symmetry": "Au", "relative_intensity": 5, "raman_active": false, "kinetic_energy": "C 35%, O 33%, H 22%"}, {"frequency_cm-1": 596, "symmetry": "Au", "relative_intensity": 18, "raman_active": false, "kinetic_energy": "H 73%"}, {"frequency_cm-1": 598, "symmetry": "Ag", "relative_intensity": null, "raman_active": true, "kinetic_energy": "H 77%"}, {"frequency_cm-1": 635, "symmetry": "Au", "relative_intensity": 6, "raman_active": false, "kinetic_energy": "C 64%"}, {"frequency_cm-1": 637, "symmetry": "Ag", "relative_intensity": null, "raman_active": true, "kinetic_energy": "C 70%, N 15%"}, {"frequency_cm-1": 640, "symmetry": "Au", "relative_intensity": 4, "raman_active": false, "kinetic_energy": "C 49%, H 32%"}, {"frequency_cm-1": 648, "symmetry": "Ag", "relative_intensity": null, "raman_active": true, "kinetic_energy": "C 64%, N 19%"}, {"frequency_cm-1": 655, "symmetry": "Au", "relative_intensity": 11, "raman_active": false, "kinetic_energy": "H 46%, C 33%"}, {"frequency_cm-1": 663, "symmetry": "Ag", "relative_intensity": null, "raman_active": true, "kinetic_energy": "C 65%, O 17%"}, {"frequency_cm-1": 666, "symmetry": "Au", "relative_intensity": 0, "raman_active": false, "kinetic_energy": "C 73%"}, {"frequency_cm-1": 672, "symmetry": "Ag", "relative_intensity": null, "raman_active": true, "kinetic_energy": "C 84%"}, {"frequency_cm-1": 676, "symmetry": "Au", "relative_intensity": 0, "raman_active": false, "kinetic_energy": "C 71%, H 18%"}, {"frequency_cm-1": 718, "symmetry": "Au", "relative_intensity": 4, "raman_active": false, "kinetic_energy": "C 60%, H 16%"}, {"frequency_cm-1": 721, "symmetry": "Ag", "relative_intensity": null, "raman_active": true, "kinetic_energy": "C 63%, N 15%"}, {"frequency_cm-1": 753, "symmetry": "Au", "relative_intensity": 0, "raman_active": false, "kinetic_energy": "H 90%"}, {"frequency_cm-1": 761, "symmetry": "Ag", "relative_intensity": null, "raman_active": true, "kinetic_energy": "H 89%"}, {"frequency_cm-1": 791, "symmetry": "Au", "relative_intensity": 4, "raman_active": false, "kinetic_energy": "C 62%, H 23%"}, {"frequency_cm-1": 795, "symmetry": "Ag", "relative_intensity": null, "raman_active": true, "kinetic_energy": "C 62%, H 25%"}, {"frequency_cm-1": 810, "symmetry": "Ag", "relative_intensity": null, "raman_active": true, "kinetic_energy": "C 50%, O 24%, H 24%"}, {"frequency_cm-1": 815, "symmetry": "Au", "relative_intensity": 1, "raman_active": false, "kinetic_energy": "C 55%, O 21%"}, {"frequency_cm-1": 821, "symmetry": "Ag", "relative_intensity": null, "raman_active": true, "kinetic_energy": "H 75%, C 20%"}, {"frequency_cm-1": 859, "symmetry": "Au", "relative_intensity": 2, "raman_active": false, "kinetic_energy": "C 58%, H 31%"}, {"frequency_cm-1": 861, "symmetry": "Ag", "relative_intensity": null, "raman_active": true, "kinetic_energy": "H 52%, C 44%"}, {"frequency_cm-1": 884, "symmetry": "Au", "relative_intensity": 2, "raman_active": false, "kinetic_energy": "H 60%, C 32%"}, {"frequency_cm-1": 886, "symmetry": "Ag", "relative_intensity": null, "raman_active": true, "kinetic_energy": "H 50%, C 33%, O 16%"}, {"frequency_cm-1": 895, "symmetry": "Ag", "relative_intensity": null, "raman_active": true, "kinetic_energy": "H 66%, C 30%"}, {"frequency_cm-1": 897, "symmetry": "Au", "relative_intensity": 1, "raman_active": false, "kinetic_energy": "H 73%, C 17%"}, {"frequency_cm-1": 913, "symmetry": "Ag", "relative_intensity": null, "raman_active": true, "kinetic_energy": "H 70%, C 28%"}, {"frequency_cm-1": 918, "symmetry": "Au", "relative_intensity": 2, "raman_active": false, "kinetic_energy": "H 69%, C 28%"}, {"frequency_cm-1": 948, "symmetry": "Au", "relative_intensity": 0, "raman_active": false, "kinetic_energy": "H 78%, C 21%"}, {"frequency_cm-1": 995, "symmetry": "Ag", "relative_intensity": null, "raman_active": true, "kinetic_energy": "H 73%, C 27%"}, {"frequency_cm-1": 1005, "symmetry": "Au", "relative_intensity": 0, "raman_active": false, "kinetic_energy": "H 75%, C 25%"}, {"frequency_cm-1": 1030, "symmetry": "Ag", "relative_intensity": null, "raman_active": true, "kinetic_energy": "H 74%, C 26%"}, {"frequency_cm-1": 1031, "symmetry": "Au", "relative_intensity": 0, "raman_active": false, "kinetic_energy": "H 73%, C 27%"}, {"frequency_cm-1": 1044, "symmetry": "Ag", "relative_intensity": null, "raman_active": true, "kinetic_energy": "C 70%, H 29%"}, {"frequency_cm-1": 1051, "symmetry": "Au", "relative_intensity": 0, "raman_active": false, "kinetic_energy": "C 79%, H 18%"}, {"frequency_cm-1": 1068, "symmetry": "Ag", "relative_intensity": null, "raman_active": true, "kinetic_energy": "C 58%, H 41%"}, {"frequency_cm-1": 1068, "symmetry": "Au", "relative_intensity": 0, "raman_active": false, "kinetic_energy": "C 59%, H 41%"}, {"frequency_cm-1": 1101, "symmetry": "Ag", "relative_intensity": null, "raman_active": true, "kinetic_energy": "C 65%, H 31%"}, {"frequency_cm-1": 1115, "symmetry": "Ag", "relative_intensity": null, "raman_active": true, "kinetic_energy": "C 50%, H 44%"}, {"frequency_cm-1": 1123, "symmetry": "Au", "relative_intensity": 0, "raman_active": false, "kinetic_energy": "H 70%, C 22%"}, {"frequency_cm-1": 1161, "symmetry": "Au", "relative_intensity": 7, "raman_active": false, "kinetic_energy": "C 68%"}, {"frequency_cm-1": 1162, "symmetry": "Ag", "relative_intensity": null, "raman_active": true, "kinetic_energy": "C 62%, H 19%"}, {"frequency_cm-1": 1167, "symmetry": "Ag", "relative_intensity": null, "raman_active": true, "kinetic_energy": "H 57%, C 41%"}, {"frequency_cm-1": 1200, "symmetry": "Au", "relative_intensity": 2, "raman_active": false, "kinetic_energy": "N 44%, C 30%, H 24%"}, {"frequency_cm-1": 1202, "symmetry": "Ag", "relative_intensity": null, "raman_active": true, "kinetic_energy": "N 47%, C 28%, H 22%"}, {"frequency_cm-1": 1207, "symmetry": "Au", "relative_intensity": 3, "raman_active": false, "kinetic_energy": "H 74%, C 19%"}, {"frequency_cm-1": 1226, "symmetry": "Ag", "relative_intensity": null, "raman_active": true, "kinetic_energy": "H 76%, C 22%"}, {"frequency_cm-1": 1228, "symmetry": "Au", "relative_intensity": 2, "raman_active": false, "kinetic_energy": "H 75%, C 23%"}, {"frequency_cm-1": 1265, "symmetry": "Au", "relative_intensity": 0, "raman_active": false, "kinetic_energy": "H 78%, C 21%"}, {"frequency_cm-1": 1293, "symmetry": "Ag", "relative_intensity": null, "raman_active": true, "kinetic_energy": "H 54%, C 31%"}, {"frequency_cm-1": 1299, "symmetry": "Au", "relative_intensity": 2, "raman_active": false, "kinetic_energy": "O 51%, N 47%"}, {"frequency_cm-1": 1299, "symmetry": "Ag", "relative_intensity": null, "raman_active": true, "kinetic_energy": "O 49%, N 46%"}, {"frequency_cm-1": 1327, "symmetry": "Au", "relative_intensity": 0, "raman_active": false, "kinetic_energy": "H 53%, C 33%"}, {"frequency_cm-1": 1328, "symmetry": "Ag", "relative_intensity": null, "raman_active": true, "kinetic_energy": "H 90%"}, {"frequency_cm-1": 1333, "symmetry": "Au", "relative_intensity": 0, "raman_active": false, "kinetic_energy": "H 69%, C 31%"}, {"frequency_cm-1": 1334, "symmetry": "Ag", "relative_intensity": null, "raman_active": true, "kinetic_energy": "H 65%, C 33%"}, {"frequency_cm-1": 1365, "symmetry": "Ag", "relative_intensity": null, "raman_active": true, "kinetic_energy": "H 70%, C 30%"}, {"frequency_cm-1": 1376, "symmetry": "Ag", "relative_intensity": null, "raman_active": true, "kinetic_energy": "C 63%, O 34%"}, {"frequency_cm-1": 1381, "symmetry": "Au", "relative_intensity": 12, "raman_active": false, "kinetic_energy": "C 62%, O 35%"}, {"frequency_cm-1": 1399, "symmetry": "Ag", "relative_intensity": null, "raman_active": true, "kinetic_energy": "C 48%, H 40%"}, {"frequency_cm-1": 1401, "symmetry": "Au", "relative_intensity": 2, "raman_active": false, "kinetic_energy": "H 46%, C 44%"}, {"frequency_cm-1": 1402, "symmetry": "Ag", "relative_intensity": null, "raman_active": true, "kinetic_energy": "H 73%, C 25%"}, {"frequency_cm-1": 1410, "symmetry": "Au", "relative_intensity": 0, "raman_active": false, "kinetic_energy": "H 78%, C 21%"}, {"frequency_cm-1": 1464, "symmetry": "Ag", "relative_intensity": null, "raman_active": true, "kinetic_energy": "H 93%"}, {"frequency_cm-1": 1472, "symmetry": "Au", "relative_intensity": 1, "raman_active": false, "kinetic_energy": "H 90%"}, {"frequency_cm-1": 1484, "symmetry": "Ag", "relative_intensity": null, "raman_active": true, "kinetic_energy": "C 49%, H 43%"}, {"frequency_cm-1": 1485, "symmetry": "Au", "relative_intensity": 2, "raman_active": false, "kinetic_energy": "C 49%, H 42%"}, {"frequency_cm-1": 1501, "symmetry": "Ag", "relative_intensity": null, "raman_active": true, "kinetic_energy": "H 76%, C 22%"}, {"frequency_cm-1": 1505, "symmetry": "Au", "relative_intensity": 2, "raman_active": false, "kinetic_energy": "H 76%, C 22%"}, {"frequency_cm-1": 1535, "symmetry": "Au", "relative_intensity": 12, "raman_active": false, "kinetic_energy": "H 56%, C 36%"}, {"frequency_cm-1": 1536, "symmetry": "Ag", "relative_intensity": null, "raman_active": true, "kinetic_energy": "H 56%, C 37%"}, {"frequency_cm-1": 1540, "symmetry": "Au", "relative_intensity": 37, "raman_active": false, "kinetic_energy": "H 62%, C 26%"}, {"frequency_cm-1": 1540, "symmetry": "Ag", "relative_intensity": null, "raman_active": true, "kinetic_energy": "H 65%, C 23%"}, {"frequency_cm-1": 1591, "symmetry": "Ag", "relative_intensity": null, "raman_active": true, "kinetic_energy": "C 67%, N 21%"}, {"frequency_cm-1": 1593, "symmetry": "Au", "relative_intensity": 4, "raman_active": false, "kinetic_energy": "C 67%, N 21%"}, {"frequency_cm-1": 1631, "symmetry": "Au", "relative_intensity": 22, "raman_active": false, "kinetic_energy": "C 54%, H 26%, O 20%"}, {"frequency_cm-1": 1635, "symmetry": "Ag", "relative_intensity": null, "raman_active": true, "kinetic_energy": "C 56%, H 23%, O 20%"}, {"frequency_cm-1": 1659, "symmetry": "Au", "relative_intensity": 19, "raman_active": false, "kinetic_energy": "C 78%, H 15%"}, {"frequency_cm-1": 1661, "symmetry": "Ag", "relative_intensity": null, "raman_active": true, "kinetic_energy": "C 80%"}, {"frequency_cm-1": 2209, "symmetry": "Au", "relative_intensity": 100, "raman_active": false, "kinetic_energy": "C 71%, N 20%"}, {"frequency_cm-1": 2218, "symmetry": "Ag", "relative_intensity": null, "raman_active": true, "kinetic_energy": "C 71%, N 20%"}, {"frequency_cm-1": 3004, "symmetry": "Ag", "relative_intensity": null, "raman_active": true, "kinetic_energy": "H 95%"}, {"frequency_cm-1": 3015, "symmetry": "Au", "relative_intensity": 3, "raman_active": false, "kinetic_energy": "H 95%"}, {"frequency_cm-1": 3044, "symmetry": "Ag", "relative_intensity": null, "raman_active": true, "kinetic_energy": "H 93%"}, {"frequency_cm-1": 3046, "symmetry": "Au", "relative_intensity": 5, "raman_active": false, "kinetic_energy": "H 94%"}, {"frequency_cm-1": 3051, "symmetry": "Ag", "relative_intensity": null, "raman_active": true, "kinetic_energy": "H 91%"}, {"frequency_cm-1": 3067, "symmetry": "Au", "relative_intensity": 1, "raman_active": false, "kinetic_energy": "H 91%"}, {"frequency_cm-1": 3134, "symmetry": "Ag", "relative_intensity": null, "raman_active": true, "kinetic_energy": "H 91%"}, {"frequency_cm-1": 3135, "symmetry": "Au", "relative_intensity": 2, "raman_active": false, "kinetic_energy": "H 91%"}, {"frequency_cm-1": 3155, "symmetry": "Ag", "relative_intensity": null, "raman_active": true, "kinetic_energy": "H 91%"}, {"frequency_cm-1": 3155, "symmetry": "Au", "relative_intensity": 3, "raman_active": false, "kinetic_energy": "H 91%"}, {"frequency_cm-1": 3165, "symmetry": "Ag", "relative_intensity": null, "raman_active": true, "kinetic_energy": "H 91%"}, {"frequency_cm-1": 3165, "symmetry": "Au", "relative_intensity": 10, "raman_active": false, "kinetic_energy": "H 91%"}, {"frequency_cm-1": 3195, "symmetry": "Au", "relative_intensity": 1, "raman_active": false, "kinetic_energy": "H 91%"}, {"frequency_cm-1": 3195, "symmetry": "Ag", "relative_intensity": null, "raman_active": true, "kinetic_energy": "H 91%"}, {"frequency_cm-1": 3228, "symmetry": "Au", "relative_intensity": 0, "raman_active": false, "kinetic_energy": "H 92%"}, {"frequency_cm-1": 3228, "symmetry": "Ag", "relative_intensity": null, "raman_active": true, "kinetic_energy": "H 92%"}, {"frequency_cm-1": 3305, "symmetry": "Ag", "relative_intensity": null, "raman_active": true, "kinetic_energy": "H 95%", "motion": "stretches O–H"}, {"frequency_cm-1": 3313, "symmetry": "Au", "relative_intensity": 70, "raman_active": false, "kinetic_energy": "H 95%", "motion": "stretches O–H"}, {"frequency_cm-1": 3404, "symmetry": "Au", "relative_intensity": 96, "raman_active": false, "kinetic_energy": "H 93%", "motion": "stretches O–H"}, {"frequency_cm-1": 3406, "symmetry": "Ag", "relative_intensity": null, "raman_active": true, "kinetic_energy": "H 93%", "motion": "stretches O–H"}]}, "ground_state": {"method": "r²SCAN+rVV10", "program": "dft", "energy_above_hull_meV_per_atom": 185, "magnetic_order": "ferromagnetic", "kind_of_order_is_decided_in_this_method": false}, "notes_on_the_results": {"notes": ["The second strongest line, at 3404 cm⁻¹, is 96% as strong as the strongest, so a small error could make them change places.", "The Born charges, as means over directions and each element's atoms, are −0.92 for N, 0.23 for H, 2.32 for Mn, 0.39 for C and −1.27 for O. A line's dipole needn't follow from the mean Born charges, since their principal values run from −2.18 to −0.04 for N, from −0.15 to 1.44 for H, from 1.84 to 2.80 for Mn, from −1.19 to 3.54 for C and from −2.77 to −0.32 for O.", "The polar mode at 48 cm⁻¹ is so soft that it would need more k-points than we allow.", "The remaining notes are on the crystal's structure and ground state.", "Its volume ends 7% smaller than in the measured structure from which it began. The calculation leaves out thermal and zero-point expansion.", "The magnetic order is undecided, since the lowest states are too close to rank with confidence."]}, "run_times": {"this_property": ["r²SCAN+rVV10 finite-difference Γ-point phonons with their ground state (51 atoms, 96 k-points, spin-polarised): 2.5 h on 16 vCPUs (Intel Xeon).", "r²SCAN+rVV10 single point with Berry-phase polarisation, 154 runs (51 atoms, 112 k-points, spin-polarised): 18 s to 4.4 min each on 16 vCPUs, summing to 3.7 h.", "HSE06 single point (51 atoms, 24 k-points, spin-polarised): 40 s on 16 vCPUs (AMD EPYC).", "HSE06 DFPT permittivity and Born charges with their ground state (51 atoms, 24 k-points, further k-points of its own for the field's response, spin-polarised): 21 min on 32 vCPUs (Intel Xeon).", "Together these used 111 vCPU-hours."]}}